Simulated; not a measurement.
{"formula": "C12H24Cl2N4NiO18Sr2", "space_group": "P-1", "property": "magnetic ground state among collinear orders", "method": {"name": "r²SCAN+U+rVV10 (U = 2.4 eV on Ni)", "program": "dft", "known_error": "On oxides and halides with a U in our tests, it told rightly whether a magnet has a net moment or is an antiferromagnet in 158 of 184, missed measured ordered moments by 0.3 μB on average, and gave an order to 10 of 11 that really have none. Its competing phases and elements may have used any of our builds. Put on one zero, their energies agreed within 0.13 meV per atom in nine of ten, but about one magnetic run in fifty ended in another state."}, "notes": ["The moments are spins alone, and a site's is that within a sphere whose radius is about 0.4 of its atom's shortest bond.", "A label such as O4 counts that element's sites, in the structure's order.", "In our tests on oxides of divalent Mn or Ni, the gap in r²SCAN with a U was mostly too narrow, by up to 1.8 eV."], "caution": "Some of these results are doubtful; see the notes after them.", "structure": {"cell": {"a": 6.395, "b": 7.337, "c": 13.79, "alpha": 96.85, "beta": 95.94, "gamma": 94.73}, "sites": [["Sr", "2i", 0.2699, 0.1514, 0.5903], ["Ni", "1a", 0, 0, 0], ["C", "2i", 0.0044, 0.0102, 0.2071], ["C", "2i", 0.2161, 0.1014, 0.1917], ["C", "2i", 0.344, 0.1746, 0.3756], ["C", "2i", 0.3641, 0.1858, 0.2686], ["C", "2i", 0.4315, 0.1979, 0.0804], ["C", "2i", 0.4282, 0.7101, 0.8423], ["O", "2i", 0.0325, 0.0036, 0.7075], ["O", "2i", 0.1048, 0.7384, 0.9939], ["O", "2i", 0.11, 0.82, 0.5105], ["O", "2i", 0.1223, 0.0421, 0.8709], ["O", "2i", 0.1488, 0.4867, 0.6305], ["O", "2i", 0.2776, 0.3084, 0.4252], ["O", "2i", 0.3689, 0.6482, 0.3931], ["O", "2i", 0.4063, 0.0359, 0.4093], ["O", "2i", 0.4247, 0.2229, 0.775], ["N", "2i", 0.2538, 0.1073, 0.0985], ["N", "2i", 0.4613, 0.7176, 0.7493], ["H", "2i", 0.0243, 0.649, 0.9421], ["H", "2i", 0.0683, 0.7239, 0.5495], ["H", "2i", 0.0947, 0.6852, 0.0557], ["H", "2i", 0.0476, 0.4838, 0.6784], ["H", "2i", 0.2094, 0.7648, 0.468], ["H", "2i", 0.2683, 0.5703, 0.6664], ["H", "2i", 0.3012, 0.6518, 0.327], ["H", "2i", 0.2877, 0.6278, 0.8551], ["H", "2i", 0.338, 0.518, 0.4045], ["H", "2i", 0.3353, 0.1739, 0.8209], ["H", "2i", 0.4599, 0.1991, 0.0044], ["H", "2i", 0.4512, 0.7059, 0.189], ["Cl", "2i", 0.1141, 0.5505, 0.179]], "relaxed_in": "r²SCAN+U+rVV10 (U = 2.4 eV on Ni)", "starting_structure": "a measured one from the Crystallography Open Database"}, "values": {"magnetic_order": "ferromagnetic", "kind_of_order_is_decided_in_this_method": false, "net_moment_μB_per_formula_unit": 2.0, "magnetisation_T": 0.037, "site_moments_μB": {"Ni": 1.7, "O4": 0.03, "N1": 0.03}}, "ground_state": {"method": "r²SCAN+U+rVV10", "program": "dft", "energy_above_hull_meV_per_atom": 127}, "notes_on_the_results": {"notes": ["The lowest orders that were compared lie within 1 meV per magnetic atom of each other, so in this method the crystal would order only below about 10 K, if at all, unless other pairs of spins couple more strongly.", "Its volume ends 7% smaller than in the measured structure from which it began. The calculation leaves out thermal and zero-point expansion.", "The magnetic order is undecided, since the lowest states are too close to rank with confidence. One of them has opposed spins and no net moment, and the values are for another.", "This is the lowest state found from nine collinear starts. With the full k-points, and relaxed only where that promised a gain, the best other state, in which the share of Ni–Ni pairs that are opposed is all at 6.40 Å, none at 7.34 Å and all at 13.79 Å, lies within 0.1 meV per Ni of it."]}}